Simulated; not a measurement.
{"formula": "CaV2O4", "space_group": "C222_1", "property": "orbital make-up of the electronic states", "method": {"name": "r²SCAN+U (U = 1 eV on V), with Löwdin's projections of the states", "program": "our DFT code", "known_error": "In our tests on eleven compounds of Cr to Ni, VASP's U, which acts on other orbitals than our DFT code's, gave the d states 1 to 9 points more of the valence edge, in one made the lowest empty state another band's, and moved the d states' centre up by up to 0.4 eV and the anion's p down by up to 0.6 in the five where those were compared, while another choice of orbitals often changes a share by 10 to 60% of itself."}, "notes": ["Our DFT code projects the states on free atoms' orbitals, made orthogonal by Löwdin's method, and our own script averages over energy, so counts and shares are approximate.", "A shell's centre is the mean energy of the middle 80% of its filled states, over all its element's atoms, and its marks are the means around their 10% and 90% points. Its count includes its share of the bonds, so a formally empty shell has one too.", "What a shell has below the lowest energy that is counted, as in the 2s bands of N, O and F, is left out, so its count can be short.", "Energies are from the valence-band top, and states are counted down to −12 eV. A shell may have gaps between its marks, so its centre is a mean and needn't be a level. Weight in a distant band can pull a mark far out, and the centre too.", "The U lowers the filled states of the shell that it acts on and raises the empty ones, so these figures depend on its size.", "The shares of the highest filled and the lowest empty state are means over any states that are degenerate with them. Those within 0.3 eV can differ, since a flatter band nearby can outweigh that state.", "The rest of the states lies in shells that aren't named, such as most elements' outer s, or in no orbital, as between the atoms. Most metals' empty p shells aren't projected on, so their neighbours' counts and shares take in part of that weight.", "The empty d shell of Ca is projected on for the shares, and not for the counts.", "The d shell of Ca is wide enough to take in part of the neighbours' states, so its weight in the filled states can be too high.", "The remaining notes are on the crystal's structure and ground state.", "In our tests on oxides, the gap in r²SCAN with a U missed measured ones by 0.5 eV on average, and was about as often too wide as too narrow.", "r²SCAN+U can choose the wrong magnetic order, or give one to a crystal that really has none.", "With a U, an order of the d orbitals can distort a crystal far more than it really does."], "caution": "The crystal's structure or ground state is in some doubt; see the notes after the results.", "structure": {"cell": {"a": 3.031, "b": 9.789, "c": 9.98}, "sites": [["Ca", "4b", 0, 0.1142, 0.25], ["V", "8c", 0.0014, 0.3678, 0.0687], ["O", "4a", 0.9737, 0, 0], ["O", "4b", 0, 0.4363, 0.25], ["O", "8c", 0.0108, 0.2686, 0.8929]], "relaxed_in": "r²SCAN+U (U = 1 eV on V)", "starting_structure": "a calculated one from the Open Quantum Materials Database"}, "values": {"filled_shells": {"V 3d": {"electrons_per_atom": 3.2, "centre_eV": -2.49, "lower_mark_eV": -5.7, "upper_mark_eV": -0.2}, "O 2p": {"electrons_per_atom": 5.1, "centre_eV": -4.28, "lower_mark_eV": -5.9, "upper_mark_eV": -2.6}}, "shares_within_0.3_eV_of_the_valence_band_top_percent": {"V 3d": 77, "O 2p": 21, "Ca 3d": 1, "the rest": 2}, "shares_within_0.3_eV_of_the_conduction_band_bottom_percent": {"V 3d": 83, "O 2p": 14, "Ca 3d": 1, "the rest": 2}, "shares_of_the_highest_filled_state_percent": {"V 3d": 75, "O 2p": 23, "Ca 3d": 1, "the rest": 1}, "shares_of_the_lowest_empty_state_percent": {"V 3d": 85, "O 2p": 12, "Ca 3d": 1, "the rest": 2}}, "ground_state": {"method": "r²SCAN+U", "program": "our DFT code", "energy_above_hull_meV_per_atom": 9, "magnetic_order": "antiferromagnetic"}, "notes_on_the_results": {"notes": ["The remaining notes are on the crystal's structure and ground state.", "The crystal's relaxation began in space group Cmcm with 14 atoms in the primitive cell, and didn't keep that symmetry.", "The crystal lies 9 meV per atom above another structure of this formula, one from the Materials Project in space group P2_1/c.", "The electrons with a U may settle in several states, and this is the lowest that a search found in this cell."]}, "run_times": {"this_property": ["Our DFT code, r²SCAN+U single point with density of states, 2 runs (28 atoms, 75 k-points, 720-point k-mesh for the density of states, spin-polarised): 9.7 to 12 min each on 16 vCPUs (AMD EPYC).", "Of these, the runs added for the analysis of the shells (methods run: r²SCAN+U) used 2.6 vCPU-hours.", "Of these, the runs added for the analysis of the band edges (methods run: r²SCAN+U) used 3.3 vCPU-hours.", "A calculation may also rest on runs that weren't added for it."]}}